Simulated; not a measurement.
{"formula": "CaSiN2", "space_group": "I-42d", "property": "electronic permittivity and Born charges", "method": {"name": "HSE06 perturbation theory, with the ions held, on the structure from r²SCAN", "program": "dft", "known_error": "In our tests of HSE06 on 19 crystals without moments, the electronic permittivity was typically 2% from the measured one, and at worst 35% too low."}, "notes": ["The indices and the reflectance, at normal incidence, hold well below the gap and above the vibrations, and the polarisability is by Clausius and Mossotti's relation. A single permittivity is a mean over directions, and the single index and the reflectance follow from the mean electronic permittivity. The principal indices are listed lowest first, and the birefringence is their spread.", "Tensors have x along a and y in the plane of a and b, and a Born tensor is that of the atom at its site's listed position, with a row for each direction of the field.", "The structure's stability wasn't tested in HSE06.", "The remaining notes are on the crystal's structure and ground state.", "The gap in r²SCAN is typically 20 to 30% too narrow, by our tests."], "structure": {"cell": {"a": 5.23, "c": 7.008}, "sites": [["Ca", "4a", 0, 0, 0], ["Si", "4b", 0, 0, 0.5], ["N", "8d", 0.3534, 0.25, 0.125]], "relaxed_in": "r²SCAN", "starting_structure": "a calculated one from the Open Quantum Materials Database"}, "values": {"electronic_permittivity": 4.45, "refractive_index": 2.11, "principal_refractive_indices": [2.094, 2.118, 2.118], "birefringence": 0.024, "reflectance_below_the_gap": 0.127, "electronic_polarisability_Å3_per_formula_unit": 6.12, "electronic_permittivity_tensor": [[4.49, 0, 0], [0, 4.49, 0], [0, 0, 4.39]], "born_charges_e": [{"site": "Ca", "mean": 2.35, "tensor": [[2.35, -0.06, 0], [0.06, 2.35, 0], [0, 0, 2.36]]}, {"site": "Si", "mean": 3.12, "tensor": [[3.34, -0.21, 0], [0.21, 3.34, 0], [0, 0, 2.7]]}, {"site": "N", "mean": -2.74, "tensor": [[-2.5, 0, 0], [0, -3.19, 0.45], [0, 0.67, -2.53]]}]}, "ground_state": {"method": "r²SCAN", "program": "dft", "energy_above_hull_meV_per_atom": 17, "magnetic_order": "none"}, "notes_on_the_results": {"notes": ["The remaining notes are on the crystal's structure and ground state.", "The crystal lies 17 meV per atom above another structure of this formula, one from our own calculations in space group P2_12_12_1."]}, "run_times": {"this_property": ["HSE06 single point (8 atoms, 3×3×3 k-mesh): 6 s on 16 vCPUs (AMD EPYC).", "HSE06 DFPT permittivity and Born charges with their ground state (8 atoms, 3×3×3 k-mesh, further k-points of its own for the field's response): 14 s on 16 vCPUs (Intel Xeon).", "Together these used 5.3 vCPU-minutes."]}}